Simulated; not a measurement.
{"formula": "Rb2Ag2SeS", "space_group": "Amm2", "property": "spin–orbit splittings at the band edges", "method": {"name": "r²SCAN with spin–orbit coupling", "program": "dft", "known_error": "In our tests on 11 semiconductors with no atom heavier than tellurium, r²SCAN's split-off energies were typically 5% under the measured ones (in Carrier and Wei, arXiv:cond-mat/0403409), while its gaps are usually too narrow, and its spin splittings have had only one test against measurement (Sakano et al., arXiv:1205.3005)."}, "notes": ["The bands, and so the gap, were made self-consistent with spin–orbit coupling, with no atom moved.", "Coordinates of k are in the reciprocal axes of the conventional cell.", "The remaining notes are on the crystal's structure and ground state.", "r²SCAN+rVV10 puts Cu's and Ag's filled d levels too high, so such a compound's gap is typically 0.6 to 1.1 eV too narrow, and can close."], "structure": {"cell": {"a": 5.421, "b": 4.765, "c": 15.48}, "sites": [["Rb", "2a", 0, 0, 0], ["Rb", "2b", 0.5, 0, 0.3105], ["Ag", "4c", 0.2509, 0, 0.6493], ["Se", "2a", 0, 0, 0.7834], ["S", "2b", 0.5, 0, 0.5229]], "relaxed_in": "r²SCAN+rVV10", "starting_structure": "a calculated one from the Open Quantum Materials Database"}, "values": {"r²SCAN_gap_without_the_coupling_eV": 2.08, "r²SCAN_gap_with_the_coupling_eV": 2.05, "valence_top_at": "zone-boundary point k = (0, 0, 1)", "conduction_bottom_at": "Γ", "valence_spin_splitting_meV": 0, "valence_spin_splitting_coefficient_α_eV_Å": "under 0.05", "conduction_spin_splitting_meV": 0, "conduction_spin_splitting_coefficient_α_eV_Å": 0.11}, "ground_state": {"method": "r²SCAN+rVV10", "program": "dft", "energy_above_hull_meV_per_atom": 45, "magnetic_order": "none"}, "notes_on_the_results": {"notes": ["Without the coupling, neither edge is a threefold level that lies clear of the other bands, so no split-off energy is given.", "Spins at the valence edge: the band's two branches lie within 1 meV of each other. Near the zone-boundary point k = (0, 0, 1) they have no splitting that is linear in k, or one with a coefficient under 0.05 eV Å. The fit gives about 0.021, which is too small to be resolved here.", "Spins at the conduction edge: the band's two branches lie within 1 meV of each other. Near Γ they part by 2αk, with a linear coefficient α of 0.11 eV Å along [1 0 0], 0.06 along [0 1 0], and next to nothing at right angles to both. The spins circle round the point at right angles to k, in Rashba's pattern. Their component along any one axis makes up at most 79% of their squared length, with each direction of k weighted by its splitting squared. Rashba's pattern makes up 91% of the spins' squared length, with the same weights."]}, "run_times": {"this_property": ["r²SCAN single point, 2 runs (6 atoms): 8 s (75 k-points) and 14 s (200 k-points) on 4 vCPUs (Intel Xeon).", "r²SCAN single point with band energies, 2 runs (6 atoms, 75 k-points): 10 s (bands at 18 k-points) and 19 s (bands at 82 k-points) on 4 vCPUs (Intel Xeon).", "r²SCAN+SOC single point with band energies (6 atoms, 75 k-points, with a search for the band edges over many further k-points): 48 s on 16 vCPUs (Intel Xeon).", "Together these used 16 vCPU-minutes."]}}